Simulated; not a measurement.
{"formula": "MnRhTiTe4", "space_group": "P1", "property": "Bader charges", "method": {"name": "r²SCAN, with Bader's analysis of the density", "program": "our DFT code", "known_error": "In our tests on over 100 crystals, our DFT code's and VASP's mean charges of an element differed by 0.01 e in the median, and by about 0.3 e at most, in perchlorates, where our DFT code's match a calculation with all the electrons."}, "notes": ["Sites are numbered by element in the order of the structure's list, and are given only where an element's atoms differ by 0.05 e or more.", "A Bader charge is not an oxidation state: in a salt it's usually smaller, and in an alloy it also counts how the atoms share the space.", "Our own script averages the atoms' charges, and gives any maximum of the density on a bond between two like atoms of a non-metal or metalloid to those atoms.", "Electrons between the atoms, as in an electride, count as an atom's unless the density has a maximum there.", "The values leave out spin–orbit coupling.", "The remaining notes are on the crystal's structure and ground state.", "r²SCAN can give a metal moments that are too large, or that the real one lacks, and can choose the wrong order."], "caution": "The crystal's structure or ground state is in some doubt; see the notes after the results.", "structure": {"cell": {"a": 6.717, "b": 7.525, "c": 7.854, "alpha": 74.72, "beta": 89.91, "gamma": 64.64}, "sites": [["Mn", "1a", 0, 0, 0], ["Mn", "1a", 0.0171, 0.9841, 0.5147], ["Rh", "1a", 0.7116, 0.5052, 0.3778], ["Rh", "1a", 0.7239, 0.5083, 0.8788], ["Ti", "1a", 0.3153, 0.4912, 0.15], ["Ti", "1a", 0.3147, 0.4931, 0.6123], ["Te", "1a", 0.0163, 0.2817, 0.1874], ["Te", "1a", 0.016, 0.2872, 0.6798], ["Te", "1a", 0.4749, 0.7666, 0.0625], ["Te", "1a", 0.48, 0.7642, 0.5645], ["Te", "1a", 0.5453, 0.24, 0.9443], ["Te", "1a", 0.5647, 0.2137, 0.4516], ["Te", "1a", 0.9735, 0.7163, 0.3236], ["Te", "1a", 0.9935, 0.7039, 0.8306]], "relaxed_in": "r²SCAN", "starting_structure": "a calculated one from the Open Quantum Materials Database"}, "values": {"mean_charges_e": {"Mn": 0.94, "Rh": -0.11, "Ti": 1.43, "Te": -0.57}, "charges_of_unlike_sites_e": {"Te1": -0.47, "Te2": -0.47, "Te3": -0.43, "Te4": -0.43, "Te5": -0.64, "Te6": -0.66, "Te7": -0.74, "Te8": -0.7}, "mean_basin_volumes_Å3": {"Mn": 13.7, "Rh": 17.9, "Ti": 11.3, "Te": 32.2}}, "ground_state": {"method": "r²SCAN", "program": "our DFT code", "energy_above_hull_meV_per_atom": 79, "magnetic_order": "ferrimagnetic", "kind_of_order_is_decided_in_this_method": false}, "notes_on_the_results": {"notes": ["The remaining notes are on the crystal's structure and ground state.", "The crystal's relaxation began in space group Cm with 7 atoms in the primitive cell, and didn't keep that symmetry.", "The magnetic order is undecided, since the lowest states are too close to rank with confidence."]}, "run_times": {"this_property": ["Our DFT code, r²SCAN single point with Bader charges (14 atoms, 320 k-points, spin-polarised): 4.7 min on 16 vCPUs (AMD EPYC)."]}}